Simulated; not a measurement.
{"formula": "Ba6As2SeS", "space_group": "P2_1/c", "property": "orbital make-up of the electronic states", "method": {"name": "r²SCAN+rVV10, with Löwdin's projections of the states", "program": "our DFT code", "known_error": "In our tests on 61 crystals, our DFT code and VASP agreed within 0.05 eV on a centre and 1 point on a share nine times in ten, but another choice of orbitals often changes a share by 10 to 60% of itself, and typically moves a centre by 0.1 eV, or by 0.3 for an early metal's d and 0.7 for a metal's p."}, "notes": ["Our DFT code projects the states on free atoms' orbitals, made orthogonal by Löwdin's method, and our own script averages over energy, so counts and shares are approximate.", "A shell's centre is the mean energy of the middle 80% of its filled states, over all its element's atoms, and its marks are the means around their 10% and 90% points. Its count includes its share of the bonds, so a formally empty shell has one too.", "Energies are from the valence-band top, and states are counted down to −17 eV. A shell may have gaps between its marks, so its centre is a mean and needn't be a level. Weight in a distant band can pull a mark far out, and the centre too.", "The shares of the highest filled and the lowest empty state are means over any states that are degenerate with them. Those within 0.3 eV can differ, since a flatter band nearby can outweigh that state.", "The rest of the states lies in shells that aren't named, such as most elements' outer s, or in no orbital, as between the atoms. Most metals' empty p shells aren't projected on, so their neighbours' counts and shares take in part of that weight.", "The empty d shell of Ba is projected on for the shares, and not for the counts.", "The d shell of Ba is wide enough to take in part of the neighbours' states, so its weight in the filled states can be too high.", "These states are calculated without spin–orbit coupling, which would split Ba 5p and Se 4p.", "The remaining notes are on the crystal's structure and ground state.", "r²SCAN+rVV10 can choose the wrong magnetic order, or give one to a crystal that really has none."], "caution": "The crystal's structure or ground state is in some doubt; see the notes after the results.", "structure": {"cell": {"a": 7.647, "b": 8.791, "c": 13.792, "beta": 122.96}, "sites": [["Ba", "4e", 0.0996, 0.0493, 0.2543], ["Ba", "4e", 0.2563, 0.6832, 0.0816], ["Ba", "4e", 0.4136, 0.1892, 0.0792], ["As", "4e", 0.3135, 0.113, 0.7523], ["Se", "2a", 0, 0, 0], ["S", "2d", 0.5, 0, 0.5]], "relaxed_in": "r²SCAN+rVV10", "starting_structure": "a calculated one from the Alexandria database"}, "values": {"filled_shells": {"Ba 5p": {"electrons_per_atom": 6.0, "centre_eV": -14.39, "lower_mark_eV": -14.9, "upper_mark_eV": -13.8}, "As 4s": {"electrons_per_atom": 1.8, "centre_eV": -9.91, "lower_mark_eV": -10.5, "upper_mark_eV": -9.8}, "As 4p": {"electrons_per_atom": 4.9, "centre_eV": -1.93, "lower_mark_eV": -2.5, "upper_mark_eV": -1.6}, "Se 4p": {"electrons_per_atom": 5.5, "centre_eV": -3.59, "lower_mark_eV": -4.2, "upper_mark_eV": -3.1}, "S 3p": {"electrons_per_atom": 5.5, "centre_eV": -3.82, "lower_mark_eV": -4.2, "upper_mark_eV": -3.2}}, "shares_within_0.3_eV_of_the_valence_band_top_percent": {"Ba 5d": 69, "As 4p": 4, "Se 4p": 2, "S 3p": 1, "the rest": 24}, "shares_within_0.3_eV_of_the_conduction_band_bottom_percent": {"Ba 5d": 78, "As 4p": 3, "Se 4p": 1, "S 3p": 1, "As 4s": 1, "the rest": 16}, "shares_of_the_highest_filled_state_percent": {"Ba 5d": 68, "Se 4p": 2, "S 3p": 1, "As 4p": 1, "the rest": 28}, "shares_of_the_lowest_empty_state_percent": {"Ba 5d": 85, "As 4p": 3, "S 3p": 1, "As 4s": 1, "the rest": 11}}, "ground_state": {"method": "r²SCAN+rVV10", "program": "our DFT code", "energy_above_hull_meV_per_atom": 90, "magnetic_order": "antiferromagnetic"}, "notes_on_the_results": {"notes": ["The highest energy at which Ba 5p holds most of the states is −13.97 eV, and the next band begins 0.65 eV above that.", "The remaining notes are on the crystal's structure and ground state.", "In r²SCAN+rVV10, a gap as narrow as this crystal's is often half the real one, or less."]}, "run_times": {"this_property": ["Our DFT code, r²SCAN+rVV10 single point with density of states, 2 runs (40 atoms, 36 k-points, 175-point k-mesh for the density of states, spin-polarised): 11 to 12 min each on 16 vCPUs (Intel Xeon).", "Of these, the runs added for the analysis of the shells (methods run: r²SCAN+rVV10) used 3.2 vCPU-hours.", "Of these, the runs added for the analysis of the band edges (methods run: r²SCAN+rVV10) used 3.0 vCPU-hours.", "A calculation may also rest on runs that weren't added for it."]}}